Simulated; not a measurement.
{"material": "amorphous Sc₀.₈Y₀.₂O₁.₅ on InGaAs₂", "family": "amorphous insulators on silicon, germanium and other cubic channels", "design": {"channel": "InGaAs2", "host": "Sc", "guest": "Y", "share": 0.2, "nitrogen": 0}, "what": "one cell of amorphous Sc₀.₈Y₀.₂O₁.₅", "formula": "Sc32Y8O60", "method": "Quenched from the melt with the learned potential PET-MAD, which also gave the vibrations, and relaxed with its cell in r²SCAN (our DFT code). The gap with vibrations is from one snapshot, so its difference from the gap at rest is noisy. A gap is at Γ. It passes over one filled level for every 20 anions, and up to as many empty ones that are spread over fewer than ten atoms. Our DFT code is version 0.2.0, and VASP is version 6.6.1, in our patched build r10. PET-MAD gives forces in two ways, as the gradient of its energy and by a quicker direct prediction, which needn't agree with it. This cell was quenched with the gradient, and the glasses in the method's own check against measurements with the direct forces. The optical permittivity is from r²SCAN in VASP.", "check_against_measurements": {"summary": "This method failed its check, against internal photoemission from one group on 12 channels and photoemission from seven groups on silicon. Between channels, a change in the insulator's conduction edge over the channel's valence edge was 0.68 eV off (root mean square), where 0.5 was allowed and predicting no change gives 0.70. A change of insulator was 0.69 eV off for electrons, against 0.64, and 0.87 for holes, against 0.92. Without silica, both were about twice as far off as predicting no change. Against internal photoemission, the conduction edges of insulators other than silica lay 0.5 eV too low on silicon, on average, and 0.5 eV too high on germanium. Barriers for holes were 0.7 eV too high on average, and Al₂O₃'s and HfO₂'s on silicon 0.9 to 2.3 eV too high. Nine of the alloy channels weren't compared, SiGe among them. The channel's gap, which the barrier for electrons subtracts, is unchecked, as are the density, the permittivity and the bonds.", "properties": {}}, "caveats": ["By our own rule, a cell is partly crystallised if its cations' strongest Bragg peak is over half a perfect crystal's. Glassy ones have 0.15 to 0.4 of it, and some lie between.", "The hybrid's gaps of these glasses can miss those of real films by about 2 eV either way. Silica's is 9.9 eV against a measured 8.9 (Afanas'ev and Stesmans, 2000)."], "quench_ps": 13.8, "partly_crystallised": false, "density_g_cm3": 3.822, "optical_permittivity_zz": 3.953, "gap_ev": {"r2scan": 4.33, "hse06": 5.409, "dielectric_dependent_pbe0": 6.185, "dielectric_dependent_pbe0_with_vibrations": 6.062}, "cations": {"Sc": {"anions_around": 5.562, "median_bond_angstrom": 2.091}, "Y": {"anions_around": 6.625, "median_bond_angstrom": 2.299}}, "largest_force_left_ev_angstrom": 0.054, "structure_from_learned_potential": {"lattice_angstrom": [[11.181, 0.0, 0.0], [0.0, 11.181, 0.0], [0.0, 0.0, 11.181]], "sites_fractional": [["Sc", 0.9094, 0.8878, 0.178], ["Sc", 0.6087, 0.6653, 0.8129], ["Sc", 0.8326, 0.2135, 0.2099], ["Sc", 0.3576, 0.5599, 0.6887], ["Sc", 0.1218, 0.4179, 0.5455], ["O", 0.3828, 0.138, 0.4675], ["O", 0.4199, 0.4007, 0.6343], ["Sc", 0.6027, 0.4179, 0.2464], ["O", 0.076, 0.5722, 0.1461], ["O", 0.142, 0.0491, 0.7649], ["O", 0.0006, 0.4071, 0.4099], ["O", 0.1471, 0.0538, 0.4025], ["O", 0.8215, 0.406, 0.8754], ["Sc", 0.9838, 0.2005, 0.9791], ["O", 0.9539, 0.6712, 0.6452], ["O", 0.0004, 0.5625, 0.9036], ["O", 0.7957, 0.8543, 0.0324], ["O", 0.2189, 0.3911, 0.0698], ["Sc", 0.4986, 0.7933, 0.5934], ["O", 0.5788, 0.0262, 0.9471], ["Y", 0.7602, 0.2808, 0.7424], ["O", 0.9466, 0.0594, 0.2303], ["Sc", 0.6403, 0.9046, 0.3288], ["O", 0.7905, 0.1393, 0.051], ["Sc", 0.2382, 0.2134, 0.4119], ["O", 0.4313, 0.7182, 0.7518], ["Sc", 0.1532, 0.7247, 0.169], ["Sc", 0.0393, 0.9182, 0.4422], ["O", 0.5272, 0.2435, 0.2212], ["O", 0.8844, 0.1941, 0.5861], ["O", 0.2832, 0.6584, 0.0349], ["O", 0.0532, 0.8389, 0.283], ["O", 0.3119, 0.937, 0.9294], ["Y", 0.7804, 0.998, 0.9054], ["O", 0.4646, 0.6192, 0.5397], ["Sc", 0.4296, 0.9873, 0.0544], ["Sc", 0.8984, 0.5269, 0.7533], ["Y", 0.5331, 0.076, 0.7518], ["O", 0.2079, 0.5765, 0.5868], ["O", 0.7239, 0.3623, 0.1213], ["Sc", 0.5791, 0.481, 0.5857], ["O", 0.5593, 0.5055, 0.771], ["O", 0.2096, 0.2152, 0.2312], ["O", 0.1099, 0.2643, 0.8713], ["O", 0.7573, 0.4378, 0.6141], ["Sc", 0.3809, 0.8448, 0.2918], ["Sc", 0.671, 0.7316, 0.1145], ["Sc", 0.1374, 0.0505, 0.2092], ["O", 0.1624, 0.8632, 0.5574], ["O", 0.8843, 0.9125, 0.5361], ["Sc", 0.8579, 0.3483, 0.4908], ["O", 0.3045, 0.4908, 0.8438], ["O", 0.1616, 0.2372, 0.5779], ["Sc", 0.9092, 0.7219, 0.9521], ["O", 0.4271, 0.9469, 0.6553], ["O", 0.547, 0.4157, 0.4193], ["O", 0.5952, 0.2508, 0.8366], ["O", 0.5278, 0.8825, 0.1843], ["O", 0.6884, 0.056, 0.3971], ["Sc", 0.2441, 0.1403, 0.8972], ["Sc", 0.1209, 0.7213, 0.6528], ["Y", 0.2659, 0.0363, 0.6088], ["O", 0.7683, 0.811, 0.2603], ["O", 0.7903, 0.6719, 0.82], ["O", 0.2339, 0.3983, 0.3958], ["O", 0.1788, 0.7621, 0.8165], ["Sc", 0.1706, 0.5207, 0.9645], ["Sc", 0.7733, 0.0556, 0.5605], ["Sc", 0.0381, 0.2087, 0.7112], ["Y", 0.1029, 0.4037, 0.2334], ["O", 0.895, 0.1536, 0.8289], ["O", 0.3639, 0.1819, 0.7727], ["O", 0.6365, 0.1798, 0.6062], ["O", 0.2945, 0.6936, 0.2921], ["O", 0.4089, 0.4564, 0.2189], ["O", 0.4759, 0.3889, 0.0049], ["O", 0.4996, 0.8527, 0.4235], ["O", 0.3821, 0.1567, 0.0286], ["O", 0.6577, 0.743, 0.6462], ["Sc", 0.4422, 0.3561, 0.8163], ["Sc", 0.8539, 0.4581, 0.038], ["Sc", 0.3573, 0.3003, 0.1377], ["Y", 0.6037, 0.2256, 0.0287], ["O", 0.7183, 0.9747, 0.7181], ["O", 0.9911, 0.3911, 0.6683], ["O", 0.9344, 0.8718, 0.8279], ["O", 0.2861, 0.9468, 0.1838], ["O", 0.7557, 0.2986, 0.3534], ["O", 0.0995, 0.0665, 0.0164], ["Sc", 0.8278, 0.8037, 0.6802], ["Sc", 0.4458, 0.5576, 0.0703], ["O", 0.9589, 0.3175, 0.1236], ["Sc", 0.1003, 0.9141, 0.8916], ["Y", 0.5589, 0.2076, 0.4252], ["Sc", 0.3419, 0.7642, 0.8971], ["Y", 0.369, 0.5355, 0.3903], ["O", 0.807, 0.6231, 0.0677], ["O", 0.0416, 0.8175, 0.047], ["O", 0.5301, 0.7046, 0.976], ["O", 0.5849, 0.5919, 0.187]]}, "structure_after_r2scan": {"lattice_angstrom": [[11.09, 0.391, 0.101], [0.391, 10.774, 0.025], [0.101, 0.025, 11.323]], "sites_fractional": [["Sc", 0.907, 0.9119, 0.1518], ["Sc", 0.6403, 0.6437, 0.8136], ["Sc", 0.8299, 0.2025, 0.2136], ["Sc", 0.341, 0.5948, 0.6904], ["Sc", 0.0787, 0.4548, 0.5387], ["O", 0.3838, 0.1595, 0.4914], ["O", 0.4311, 0.4313, 0.6614], ["Sc", 0.5883, 0.4003, 0.2597], ["O", 0.1244, 0.5856, 0.1474], ["O", 0.1454, 0.0624, 0.7585], ["O", 0.9651, 0.4254, 0.4046], ["O", 0.199, 0.0416, 0.3817], ["O", 0.8377, 0.3818, 0.9037], ["Sc", 0.9466, 0.2181, 0.9591], ["O", 0.9749, 0.6078, 0.6347], ["O", 0.0622, 0.5742, 0.8826], ["O", 0.81, 0.8394, 0.0036], ["O", 0.2188, 0.3664, 0.0236], ["Sc", 0.5235, 0.7985, 0.5947], ["O", 0.5696, 0.9995, 0.9526], ["Y", 0.7342, 0.2928, 0.7504], ["O", 0.963, 0.0693, 0.2619], ["Sc", 0.625, 0.9222, 0.3242], ["O", 0.8157, 0.0882, 0.0644], ["Sc", 0.2406, 0.2351, 0.4153], ["O", 0.4798, 0.712, 0.7517], ["Sc", 0.1745, 0.7604, 0.1732], ["Sc", 0.0221, 0.9386, 0.4208], ["O", 0.497, 0.2451, 0.245], ["O", 0.9043, 0.1376, 0.5504], ["O", 0.3149, 0.6893, 0.0496], ["O", 0.0311, 0.8379, 0.2739], ["O", 0.3149, 0.9326, 0.914], ["Y", 0.7649, 0.9837, 0.8849], ["O", 0.4387, 0.6483, 0.5436], ["Sc", 0.4038, 0.9763, 0.0581], ["Sc", 0.9466, 0.4846, 0.7908], ["Y", 0.4983, 0.0738, 0.7775], ["O", 0.2026, 0.5868, 0.5806], ["O", 0.7003, 0.31, 0.1263], ["Sc", 0.576, 0.506, 0.5832], ["O", 0.6183, 0.4702, 0.7845], ["O", 0.195, 0.2492, 0.2366], ["O", 0.0628, 0.2955, 0.842], ["O", 0.697, 0.3592, 0.5704], ["Sc", 0.3482, 0.9083, 0.3251], ["Sc", 0.7086, 0.721, 0.1014], ["Sc", 0.1366, 0.0829, 0.1943], ["O", 0.1398, 0.8798, 0.5482], ["O", 0.8853, 0.8676, 0.5249], ["Sc", 0.8515, 0.3143, 0.4849], ["O", 0.3565, 0.5429, 0.8726], ["O", 0.1392, 0.2488, 0.5631], ["Sc", 0.9457, 0.7189, 0.9384], ["O", 0.4207, 0.9456, 0.6584], ["O", 0.5213, 0.4375, 0.4239], ["O", 0.5981, 0.2278, 0.8664], ["O", 0.4942, 0.952, 0.2102], ["O", 0.6836, 0.0526, 0.4219], ["Sc", 0.22, 0.2119, 0.9157], ["Sc", 0.1001, 0.7424, 0.6577], ["Y", 0.2568, 0.0312, 0.5955], ["O", 0.7581, 0.8365, 0.2293], ["O", 0.8229, 0.6431, 0.819], ["O", 0.2036, 0.4268, 0.3957], ["O", 0.2261, 0.7559, 0.7826], ["Sc", 0.2028, 0.5445, 0.9848], ["Sc", 0.7715, 0.0197, 0.5745], ["Sc", 0.0193, 0.1935, 0.6916], ["Y", 0.0706, 0.4257, 0.2375], ["O", 0.8747, 0.1368, 0.8134], ["O", 0.3587, 0.2235, 0.8035], ["O", 0.6351, 0.1391, 0.6473], ["O", 0.2886, 0.7424, 0.3144], ["O", 0.4021, 0.488, 0.2174], ["O", 0.478, 0.3813, 0.0219], ["O", 0.4996, 0.8579, 0.4264], ["O", 0.3693, 0.1556, 0.0495], ["O", 0.6759, 0.666, 0.6169], ["Sc", 0.4591, 0.3758, 0.8346], ["Sc", 0.7953, 0.4471, 0.0639], ["Sc", 0.3499, 0.3175, 0.1491], ["Y", 0.5791, 0.1861, 0.0532], ["O", 0.7138, 0.8974, 0.7134], ["O", 0.9294, 0.3666, 0.6508], ["O", 0.9842, 0.8348, 0.791], ["O", 0.2576, 0.9388, 0.1661], ["O", 0.7389, 0.2912, 0.3485], ["O", 0.0964, 0.1044, 0.0113], ["Sc", 0.8322, 0.7438, 0.653], ["Sc", 0.4698, 0.5629, 0.0683], ["O", 0.9357, 0.3248, 0.1298], ["Sc", 0.1309, 0.922, 0.8776], ["Y", 0.5649, 0.224, 0.4728], ["Sc", 0.3732, 0.7546, 0.8897], ["Y", 0.3421, 0.5645, 0.3988], ["O", 0.8582, 0.6129, 0.0708], ["O", 0.0534, 0.8377, 0.0312], ["O", 0.5647, 0.6997, 0.976], ["O", 0.6385, 0.5524, 0.1551]]}, "run_times": ["r²SCAN and HSE06 on the channel's crystal in our DFT code (8 atoms): 279 s on 16 vCPUs (AMD EPYC).", "melt and quench of the insulator on the channel with PET-MAD, 10 runs (250 atoms): 659 to 1,429 s each on 16 vCPUs (AMD EPYC, Intel Xeon).", "r²SCAN relaxation of the stack in our DFT code, 10 runs (250 atoms): 231 to 443 s each on 16 vCPUs (AMD EPYC, Intel Xeon).", "melt, quench and vibrations of the glass with PET-MAD, on its energy's gradient, 6 runs (100 atoms): 3,482 to 4,461 s each on 4 vCPUs (AMD EPYC).", "r²SCAN relaxation of the glass in our DFT code, 6 runs (100 atoms): 92 to 617 s each on 16 vCPUs (AMD EPYC, Intel Xeon).", "levels of the glass in our DFT code, once with HSE06 and twice with dielectric-dependent PBE0, 6 runs (100 atoms): 216 to 330 s each on 16 vCPUs (AMD EPYC, Intel Xeon)."]}